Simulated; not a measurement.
{"formula": "Ba3Zn", "space_group": "Pnma", "property": "orbital make-up of the electronic states", "method": {"name": "r²SCAN, with Löwdin's projections of the states", "program": "our DFT code", "known_error": "In our tests on 61 crystals, our DFT code and VASP agreed within 0.05 eV on a centre and 1 point on a share nine times in ten, but another choice of orbitals often changes a share by 10 to 60% of itself, and typically moves a centre by 0.1 eV, or by 0.3 for an early metal's d and 0.7 for a metal's p."}, "notes": ["Our DFT code projects the states on free atoms' orbitals, made orthogonal by Löwdin's method, and our own script averages over energy, so counts and shares are approximate.", "The remaining notes are on the crystal's structure and ground state.", "r²SCAN can give a metal moments that are too large, or that the real one lacks, and can choose the wrong order."], "caution": "The crystal's structure or ground state is in some doubt; see the notes after the results.", "structure": {"cell": {"a": 8.582, "b": 11.952, "c": 7.9}, "sites": [["Ba", "4c", 0.029, 0.25, 0.1504], ["Ba", "8d", 0.1692, 0.0703, 0.6775], ["Zn", "4c", 0.3802, 0.25, 0.9437]], "relaxed_in": "r²SCAN", "starting_structure": "a calculated one from the Alexandria database"}, "values": {"filled_shells": null, "shares_at_the_fermi_level_percent": null}, "ground_state": {"method": "r²SCAN", "program": "our DFT code", "energy_above_hull_meV_per_atom": 31, "magnetic_order": "ferromagnetic", "kind_of_order_is_decided_in_this_method": false}, "notes_on_the_results": {"notes": ["A run for this analysis departs from the ground state's: a moment differs by 0.52 μB. So one of the two isn't converged, or they are in different states. For that reason its figures, which follow, don't count as the crystal's values. Filled states per atom, of the shells that this analysis covers, with their centre, and in brackets their mean energies around the 10% and the 90% mark: Ba 5p, 6.0 electrons at −14.52 eV (−14.71 to −14.37); Zn 3d, 10.0 electrons at −7.21 eV (−7.25 to −7.17). Energies are from the Fermi level, and states are counted down to −17 eV. A shell may have gaps between its marks, and a little weight in a distant band can pull either one far out.", "A run for this analysis departs from the ground state's: a moment differs by 0.52 μB. So one of the two isn't converged, or they are in different states. For that reason its figures, which follow, don't count as the crystal's values. States at the Fermi level, per eV and per atom of each element: Ba 5d 0.993 and Zn 3d 0.003. So the states there are 75% Ba 5d and 25% in other orbitals. The d shell of Ba is wide enough to take in part of its neighbours' states, so its share can be too high. All the states, of both spins, per eV and atom: 0.997 at the Fermi level. Below it they average 1.345 over 0.3 eV and 0.916 over 1.5 eV, and above it 0.971 and 1.390. Within 1.5 eV of the Fermi level, and averaged over about 0.1 eV, that density is highest (2.07) at +1.15 eV, and stays above half of that from +0.48 to +1.38 eV. It is lowest (0.66) at −1.10 eV.", "The remaining notes are on the crystal's structure and ground state.", "Another structure of this formula, one from Alexandria in space group P4/mmm, lies 16 meV per atom below the crystal."]}, "run_times": {"this_property": ["Our DFT code, r²SCAN single point with density of states, 2 runs (16 atoms, 60 k-points, 432-point k-mesh for the density of states, spin-polarised): 13 to 16 min each on 16 vCPUs (Intel Xeon).", "Our DFT code, r²SCAN single point with density of states, 2 runs (16 atoms, 245 k-points, 432-point k-mesh for the density of states, spin-polarised): 16 to 25 min each on 32 vCPUs (Intel Xeon).", "Together these used 29 vCPU-hours.", "Of these, the runs added for the analysis of the shells (methods run: r²SCAN) used 17 vCPU-hours.", "Of these, the runs added for the analysis of the Fermi level (methods run: r²SCAN) used 13 vCPU-hours.", "A calculation may also rest on runs that weren't added for it."]}}